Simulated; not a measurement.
{"series": "In adatoms at steps of Co", "what_changes": "the step", "about": "These values are gathered from the members' own records, and the series may have further members that aren't given here. A pair of members is compared in the methods that have both. The methods disagree on it if two put it in opposite orders, each by more than any stated margin, and it's otherwise too close to tell if one is within that margin. Signs are counted likewise. A percentage is null where the mean size is within the margin. Agreement between methods doesn't show that they're right.", "quantities": [{"quantity": "barrier for hopping along the step's foot, in eV", "methods_and_checks": ["Plane-wave PAW in the DFT code. Sites and paths were searched on a learned potential that was corrected to each member's first method, and were converged in every semilocal one, while any hybrid's values are single points. The steps lie only four to six rows apart, and wider terraces weren't tried. That, the slab's thinness and its k-mesh can each move a small value by a large part of itself. A barrier for hopping is the highest saddle on the lowest route that was found from the adatom's lowest site to a copy of it, less that site's energy. Against 5 measured barriers along steps, r²SCAN+rVV10's median error is 35% (0.27 eV), and against 10 measured Ehrlich–Schwoebel barriers it is 0.15 eV (120% of their mean size), with 0.68 eV the worst. PBEsol's are 39% and 136%, and RPBE's 30% and 98%. Always guessing the median measured value would err by 18% and 0.05 eV (44%), so both miss our marks. It was noticed afterwards that one measured descent probably counts from a trap at the step's brink. Counted so, r²SCAN+rVV10's median error falls to 0.10 eV (85%), which still misses. Real steps have kinks, at which descent can be easier."], "members": [{"member": "a B step (with a triangular microfacet) of Co(0001)", "RPBE": 0.126, "r²SCAN+rVV10": 0.171}, {"member": "a B step (with a triangular microfacet) of fcc Co(111)", "note": "Its own record lists a doubt.", "RPBE": 0.127, "r²SCAN+rVV10": 0.245}, {"member": "a close-packed step of fcc Co(100)", "note": "Its own record lists a doubt.", "RPBE": 0.133, "r²SCAN+rVV10": 0.17}, {"member": "an A step (with a square microfacet) of Co(0001)", "RPBE": 0.119, "r²SCAN+rVV10": 0.08}, {"member": "an A step (with a square microfacet) of fcc Co(111)", "RPBE": 0.111, "r²SCAN+rVV10": 0.144}], "agreement": {"margin": 0.02, "r²SCAN+rVV10 against RPBE": {"on_each_member's_sign": {"agree": 5, "disagree": 0}, "on_each_pair's_order": {"agree": 1, "disagree": 0, "too_close_to_tell": 9}, "mean_difference": 0.0388, "mean_absolute_difference_as_percent_of_the_mean_size": 44.2, "mean_absolute_difference_in_changes_between_members_as_percent_of_their_mean_size": null}}}, {"quantity": "Ehrlich–Schwoebel barrier, by a hop, in eV", "methods_and_checks": ["Plane-wave PAW in the DFT code. Sites and paths were searched on a learned potential that was corrected to each member's first method, and were converged in every semilocal one, while any hybrid's values are single points. The steps lie only four to six rows apart, and wider terraces weren't tried. That, the slab's thinness and its k-mesh can each move a small value by a large part of itself. An Ehrlich–Schwoebel barrier is the descent's saddle less that of the terrace's hop. Against 5 measured barriers along steps, r²SCAN+rVV10's median error is 35% (0.27 eV), and against 10 measured Ehrlich–Schwoebel barriers it is 0.15 eV (120% of their mean size), with 0.68 eV the worst. PBEsol's are 39% and 136%, and RPBE's 30% and 98%. Always guessing the median measured value would err by 18% and 0.05 eV (44%), so both miss our marks. It was noticed afterwards that one measured descent probably counts from a trap at the step's brink. Counted so, r²SCAN+rVV10's median error falls to 0.10 eV (85%), which still misses. Real steps have kinks, at which descent can be easier."], "members": [{"member": "a B step (with a triangular microfacet) of Co(0001)", "RPBE": 0.295, "r²SCAN+rVV10": 0.363}, {"member": "a B step (with a triangular microfacet) of fcc Co(111)", "note": "Its own record lists a doubt.", "RPBE": 0.303, "r²SCAN+rVV10": 0.433}, {"member": "a close-packed step of fcc Co(100)", "note": "Its own record lists a doubt.", "RPBE": 0.193, "r²SCAN+rVV10": 0.172}, {"member": "an A step (with a square microfacet) of Co(0001)", "RPBE": 0.295, "r²SCAN+rVV10": 0.381}, {"member": "an A step (with a square microfacet) of fcc Co(111)", "RPBE": 0.303, "r²SCAN+rVV10": 0.468}], "agreement": {"margin": 0.02, "r²SCAN+rVV10 against RPBE": {"on_each_member's_sign": {"agree": 5, "disagree": 0}, "on_each_pair's_order": {"agree": 4, "disagree": 0, "too_close_to_tell": 6}, "mean_difference": 0.0856, "mean_absolute_difference_as_percent_of_the_mean_size": 33.8, "mean_absolute_difference_in_changes_between_members_as_percent_of_their_mean_size": 190.4}}}, {"quantity": "Ehrlich–Schwoebel barrier, by exchange, in eV", "methods_and_checks": ["Plane-wave PAW in the DFT code. Sites and paths were searched on a learned potential that was corrected to each member's first method, and were converged in every semilocal one, while any hybrid's values are single points. The steps lie only four to six rows apart, and wider terraces weren't tried. That, the slab's thinness and its k-mesh can each move a small value by a large part of itself. An Ehrlich–Schwoebel barrier is the descent's saddle less that of the terrace's hop. Against 5 measured barriers along steps, r²SCAN+rVV10's median error is 35% (0.27 eV), and against 10 measured Ehrlich–Schwoebel barriers it is 0.15 eV (120% of their mean size), with 0.68 eV the worst. PBEsol's are 39% and 136%, and RPBE's 30% and 98%. Always guessing the median measured value would err by 18% and 0.05 eV (44%), so both miss our marks. It was noticed afterwards that one measured descent probably counts from a trap at the step's brink. Counted so, r²SCAN+rVV10's median error falls to 0.10 eV (85%), which still misses. Real steps have kinks, at which descent can be easier."], "members": [{"member": "a B step (with a triangular microfacet) of Co(0001)", "RPBE": 0.55, "r²SCAN+rVV10": 0.219}, {"member": "a B step (with a triangular microfacet) of fcc Co(111)", "note": "Its own record lists a doubt.", "RPBE": 0.528, "r²SCAN+rVV10": 0.382}, {"member": "a close-packed step of fcc Co(100)", "note": "Its own record lists a doubt.", "RPBE": 0.748, "r²SCAN+rVV10": 0.576}, {"member": "an A step (with a square microfacet) of Co(0001)", "RPBE": 0.711, "r²SCAN+rVV10": 0.491}, {"member": "an A step (with a square microfacet) of fcc Co(111)", "RPBE": 0.652, "r²SCAN+rVV10": 0.642}], "agreement": {"margin": 0.02, "r²SCAN+rVV10 against RPBE": {"on_each_member's_sign": {"agree": 5, "disagree": 0}, "on_each_pair's_order": {"agree": 7, "disagree": 3}, "mean_difference": -0.176, "mean_absolute_difference_as_percent_of_the_mean_size": 27.6, "mean_absolute_difference_in_changes_between_members_as_percent_of_their_mean_size": 119.1}}}, {"quantity": "energy at the step's foot, from the terrace, in eV", "methods_and_checks": ["Plane-wave PAW in the DFT code. Sites and paths were searched on a learned potential that was corrected to each member's first method, and were converged in every semilocal one, while any hybrid's values are single points. The steps lie only four to six rows apart, and wider terraces weren't tried. That, the slab's thinness and its k-mesh can each move a small value by a large part of itself. It is negative where the step's foot binds the adatom more strongly than the terrace does. It wasn't checked against measurements."], "members": [{"member": "a B step (with a triangular microfacet) of Co(0001)", "RPBE": -0.272, "r²SCAN+rVV10": -0.444}, {"member": "a B step (with a triangular microfacet) of fcc Co(111)", "note": "Its own record lists a doubt.", "RPBE": -0.272, "r²SCAN+rVV10": -0.505}, {"member": "a close-packed step of fcc Co(100)", "note": "Its own record lists a doubt.", "RPBE": -0.338, "r²SCAN+rVV10": -0.613}, {"member": "an A step (with a square microfacet) of Co(0001)", "RPBE": -0.408, "r²SCAN+rVV10": -0.498}, {"member": "an A step (with a square microfacet) of fcc Co(111)", "RPBE": -0.378, "r²SCAN+rVV10": -0.426}], "agreement": {"margin": 0.02, "r²SCAN+rVV10 against RPBE": {"on_each_member's_sign": {"agree": 5, "disagree": 0}, "on_each_pair's_order": {"agree": 4, "disagree": 3, "too_close_to_tell": 3}, "mean_difference": -0.164, "mean_absolute_difference_as_percent_of_the_mean_size": 49.0, "mean_absolute_difference_in_changes_between_members_as_percent_of_their_mean_size": 157.9}}}, {"quantity": "adsorption energy at the step's foot, in eV", "methods_and_checks": ["Plane-wave PAW in the DFT code. Sites and paths were searched on a learned potential that was corrected to each member's first method, and were converged in every semilocal one, while any hybrid's values are single points. The steps lie only four to six rows apart, and wider terraces weren't tried. That, the slab's thinness and its k-mesh can each move a small value by a large part of itself. An adsorption energy is from the clean slab and the free atom, and is negative where the atom binds. Against 26 measured adsorption energies of metal atoms, nearly all on metals, r²SCAN+rVV10's median error is 26% (0.53 eV; always guessing the measured median gives 15%), and it binds too strongly in 21. That misses our mark of 10%."], "members": [{"member": "a B step (with a triangular microfacet) of Co(0001)", "RPBE": -2.738, "r²SCAN+rVV10": -3.613}, {"member": "a B step (with a triangular microfacet) of fcc Co(111)", "note": "Its own record lists a doubt.", "RPBE": -2.761, "r²SCAN+rVV10": -3.769}, {"member": "a close-packed step of fcc Co(100)", "note": "Its own record lists a doubt.", "RPBE": -2.877, "r²SCAN+rVV10": -3.734}, {"member": "an A step (with a square microfacet) of Co(0001)", "RPBE": -2.842, "r²SCAN+rVV10": -3.638}, {"member": "an A step (with a square microfacet) of fcc Co(111)", "RPBE": -2.881, "r²SCAN+rVV10": -3.668}], "agreement": {"margin": 0.02, "r²SCAN+rVV10 against RPBE": {"on_each_member's_sign": {"agree": 5, "disagree": 0}, "on_each_pair's_order": {"agree": 6, "disagree": 3, "too_close_to_tell": 1}, "mean_difference": -0.865, "mean_absolute_difference_as_percent_of_the_mean_size": 30.7, "mean_absolute_difference_in_changes_between_members_as_percent_of_their_mean_size": 129.6}}}]}